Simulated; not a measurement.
{"formula": "KNaHg2Br6", "space_group": "R-3", "property": "relaxed structure and formation energy", "method": {"name": "r²SCAN+rVV10", "program": "dft"}, "notes": ["A learned potential took the relaxation's first steps, and DFT finished it. No distortion of lower symmetry was looked for, except any that an order of spins or orbitals brings, so the crystal may be unstable against one.", "The values with spin–orbit coupling rest on a further run, with no atom moved. All the others leave it out.", "The hull is built from a list of measured and predicted phases of these elements, in the same method. Most of those were relaxed by a learned potential and then loosely by DFT, which in a few left the potential's cell as it was.", "The formation energy is relative to bcc K, bcc Na, solid Hg and solid Br₂.", "Our list of phases has no other structure of this formula, so none was compared.", "The gap of a halide in r²SCAN+rVV10 is typically 25 to 35% too narrow, by our tests.", "With spin–orbit coupling a gap in r²SCAN+rVV10 is usually too narrow, so it needn't be nearer the real one than the gap without."], "structure": {"cell": {"a": 7.595, "c": 20.186}, "sites": [["K", "3a", 0, 0, 0], ["Na", "3b", 0, 0, 0.5], ["Hg", "6c", 0, 0, 0.248], ["Br", "18f", 0.0097, 0.318, 0.4186]], "relaxed_in": "r²SCAN+rVV10", "before_relaxation": {"source": "a calculated one from the Alexandria database", "space_group": "R-3", "cell": {"a": 7.602, "c": 23.032}, "sites": [["K", "3a", 0, 0, 0], ["Na", "3b", 0, 0, 0.5], ["Hg", "6c", 0, 0, 0.2411], ["Br", "18f", 0.0024, 0.3179, 0.4222]]}}, "values": {"formation_energy_eV_per_atom": -1.027, "energy_above_hull_meV_per_atom": 64, "cohesive_energy_eV_per_atom": 2.27, "band_gap_eV": 2.77, "gap_is_direct": true, "least_direct_gap_eV": 2.77, "density_g_per_cm3": 4.66, "volume_Å3_per_atom": 33.62, "magnetic_order": "none", "formation_energy_with_spin_orbit_eV_per_atom": -1.025, "band_gap_with_spin_orbit_eV": 2.67, "least_direct_gap_with_spin_orbit_eV": 2.67, "dimensions_of_bonding": 3, "is_polar": false, "nearest_neighbours_Å": {"Hg–Br": 2.56, "Na–Br": 2.89, "K–Br": 3.17}, "neighbours": {"K": "6 Br at 3.17 Å [KBr₆ octahedron, angles 87 to 93°]", "Na": "6 Br at 2.89 Å [NaBr₆ octahedron]", "Hg": "3 Br at 2.56 Å [HgBr₃ trigonal plane]", "Br": "1 Hg at 2.56 Å, 1 Na at 2.89 Å and 1 K at 3.17 Å"}, "lowest_mixture_of_other_formulas": [{"formula": "KHgBr3", "space_group": "Pnma", "share_of_atoms": 0.5, "formation_energy_eV_per_atom": -1.136, "structure_is_by_analogy": true}, {"formula": "HgBr2", "space_group": "Cmc2_1", "share_of_atoms": 0.3, "formation_energy_eV_per_atom": -0.542, "structure_is_from": "the Materials Project"}, {"formula": "NaBr", "space_group": "Fm-3m", "share_of_atoms": 0.2, "formation_energy_eV_per_atom": -1.8, "structure_is_from": "the Materials Project"}], "energy_above_that_mixture_meV_per_atom": 64}, "notes_on_the_results": {"notes": ["Through its 6 Br, Na shares corners with 6 Hg. Through its 3 Br, Hg shares corners with 3 Na. That count leaves out K.", "No moments survive from a start with parallel spins.", "The band gap is direct, at Γ."], "on_the_method": {"known_error": "On compounds with a large volume per atom in our tests, it missed measured formation enthalpies by 0.06 eV per atom and volumes by 1.7% on average. Its competing phases and elements may have used any of our builds. Put on one zero, their energies agreed within 0.13 meV per atom in nine of ten, but about one magnetic run in fifty ended in another state."}}, "run_times": {"relaxation_and_ground_state": ["The learned potential PET-MAD, first guess at the structure, which DFT may not use (10 atoms): 8 s on 4 vCPUs (AMD EPYC).", "r²SCAN+rVV10 single point, 3 runs (10 atoms): from 7 s (25 k-points) to 13 s (5×5×5 k-mesh) on 4 vCPUs (Intel Xeon), summing to 31 s.", "r²SCAN+rVV10 relaxation (10 atoms, 3×3×3 k-mesh, 8 steps): 19 s on 4 vCPUs (Intel Xeon).", "r²SCAN+rVV10 single point with band energies (10 atoms, 3×3×3 k-mesh, bands at 50 k-points): 7 s on 16 vCPUs (Intel Xeon).", "r²SCAN+rVV10 single point with band energies (10 atoms, 3×3×3 k-mesh, bands at 3 k-points): 7 s on 4 vCPUs (Intel Xeon).", "r²SCAN+rVV10+SOC single point with band energies, 2 runs (10 atoms, 25 k-points): 5 s (bands at 7 k-points) and 8 s (with a search for the band edges over many further k-points) on 16 vCPUs (Intel Xeon).", "Together these used 9.7 vCPU-minutes."]}}